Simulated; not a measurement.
{"formula": "CaZrCu2", "space_group": "P4/mmm", "property": "a calculation that gave no result", "of": {"calculation": "magnetocrystalline anisotropy", "settings": {"functional": "r2SCAN", "self-consistent": false}}, "method": {"name": "magnetocrystalline anisotropy, for the crystal as relaxed in r²SCAN", "program": "dft"}, "caution": "The crystal's structure or ground state is in some doubt; see the notes after the results.", "structure": {"cell": {"a": 3.363, "c": 6.919}, "sites": [["Ca", "1a", 0, 0, 0], ["Zr", "1b", 0, 0, 0.5], ["Cu", "2h", 0.5, 0.5, 0.2993]], "relaxed_in": "r²SCAN", "starting_structure": "a calculated one from the Alexandria database"}, "ground_state": {"method": "r²SCAN", "program": "dft", "energy_above_hull_meV_per_atom": 77, "magnetic_order": "antiferromagnetic", "kind_of_order_is_decided_in_this_method": false}, "notes_on_the_results": {"notes": ["The anisotropy is not settled, since the spins' response to spin–orbit coupling could not be solved.", "The remaining notes are on the crystal's structure and ground state.", "The magnetic order is undecided, since the lowest states are too close to rank with confidence. DFT often gives a metal weak moments that the real one lacks, so this one's may not be real."]}, "run_times": {"this_calculation": ["r²SCAN single point with force-theorem magnetic anisotropy, stopped by an error (8 atoms, 363 k-points, spin-polarised): 25 s on 16 vCPUs (Intel Xeon)."]}}